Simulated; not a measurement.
{"formula": "BiSiTe3", "space_group": "P-31m", "property": "point defect", "of": {"defect": "F on Te's site"}, "method": {"name": "HSE06 supercell at one k-point, with the atoms held where r²SCAN+rVV10 left them after a search in PBEsol, and corrected for its size", "program": "VASP 6.6.1, with our DFT code for the band gap and the permittivities, and pydefect 0.10.1 for the correction", "known_error": "Twenty donors' levels were 0.13 eV from measured ones on average, but the eight deeper than 0.1 eV were 0.3 off and the worst 1.2."}, "notes": ["Charges from +1 to −1 were calculated, in a supercell of 50 atoms whose images lie 10.3 Å apart. There, at one mean-value k-point, away from Γ, VASP relaxed ten defect structures with PBEsol, and then, with r²SCAN+rVV10, the best at each charge that the defect held. A relaxation stops, often at its first step in the second functional, once it is predicted to gain under 4 meV more in the first or 8 meV in the second, and that gain is counted. One that runs out of steps may have up to 50 meV left. The size correction (after Kumagai and Oba) uses a static permittivity of 10 to 34 by axis.", "Only the nearest neighbours are listed, so longer bonds may be left out.", "The remaining notes are on the crystal's structure and ground state.", "The ground state's two gaps alone don't show whether spin–orbit coupling has inverted the bands.", "Without spin–orbit coupling, the gap in r²SCAN+rVV10 of a compound of Pb, Bi or Po can be far wider than the real one, as it is in PbTe and Bi₂Te₃.", "With spin–orbit coupling a gap in r²SCAN+rVV10 is usually too narrow, unless the bands are inverted, so it needn't be nearer the real one than the gap without."], "structure": {"cell": {"a": 7.294, "c": 7.306}, "sites": [["Bi", "2c", "1/3", "2/3", 0], ["Si", "2e", 0, 0, 0.1584], ["Te", "6k", 0.3265, 0, 0.2725]], "relaxed_in": "r²SCAN+rVV10", "starting_structure": "a calculated one, made by putting other elements into a structure from the Materials Project or the Crystallography Open Database and relaxing it with the learned potential PET-OMat"}, "values": {"host_band_gap_eV": 1.18, "stable_charges": [1, 0], "further_charges_may_be_stable": true, "transition_levels": [{"charges": "+1/0", "above_valence_band_eV": 0.79, "below_conduction_band_eV": 0.38}]}, "ground_state": {"method": "r²SCAN+rVV10", "program": "our DFT code", "energy_above_hull_meV_per_atom": 0, "magnetic_order": "none"}, "notes_on_the_results": {"notes": ["VASP then ran HSE06 on four of the defect's structures and on the perfect cell, with the atoms held. Those are the states that were stable in r²SCAN or might become so, and the hybrid hasn't tested any other charge. The valence-band top is the perfect cell's highest level, moved by r²SCAN's step from its k-point to the true top, and the gap of 1.2 eV is HSE06's by our DFT code. These values leave out spin–orbit coupling, which narrows the ground state's gap by 0.71 eV.", "As the Fermi level rises through the gap, the defect's charge goes from +1 to 0. (+1/0) lies 0.79 eV above the valence-band top and 0.38 eV below the conduction-band bottom. No negative state was found to be stable in the gap (but no starting structure put a second electron into the first one's distortion).", "Counting from the valence-band top, the study from r²SCAN+rVV10's energies, in the same gap, has (+1/0) at 0.66 eV. That study's energy at a charge of 0 isn't plain r²SCAN's, whose self-interaction tends to spread a carrier. The trapped electron's energy is taken from its orbital, as calculated in the same structure without that carrier. Not all of that study's levels are settled.", "At a charge of +1, it has 1 Si at 1.65 Å, where Te had 1 Si at 2.52 Å, and lies 1.0 Å off the site. At a charge of 0, with one unpaired electron and 87% of the atoms' spin on two Bi and two Te, it has 1 Si at 1.64 Å, where Te had 1 Si at 2.52 Å, and lies 1.0 Å off the site.", "With self-interaction taken out, the study in r²SCAN traps an electron 0.51 eV from the conduction-band bottom, at a charge of 0. Methods can differ by half an eV or more on such a carrier, even on one structure."]}, "run_times": {"this_property": ["Our DFT code, r²SCAN single point, 2 runs (10 atoms): 8 s (4×4×4 k-mesh) and 16 s (5×5×5 k-mesh) on 4 vCPUs (Intel Xeon).", "Our DFT code, r²SCAN single point with band energies, 3 runs (10 atoms, 4×4×4 k-mesh): from 8 s (bands at 10 k-points) to 12 s (bands at 34 k-points) on 4 vCPUs, summing to 29 s.", "Our DFT code, HSE06 single point with band energies (10 atoms, 4×4×4 k-mesh, bands at 2 k-points): 2.0 min on 16 vCPUs (Intel Xeon).", "Our DFT code, r²SCAN DFPT Γ-point phonons, permittivity and Born charges with their ground state (10 atoms, 81 k-points, 375-point k-mesh for the density and further k-points of its own for the field's response): 5.4 min on 4 vCPUs (AMD EPYC).", "pydefect, finite-size charge corrections, 26 runs: 2 to 3 s each on 4 vCPUs, summing to 71 s.", "Its runs, timed or not, include those on the perfect crystal, and the semilocal search for the defect's structures."]}}